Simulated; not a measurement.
{"formula": "Mg2TeSe", "space_group": "R3m", "property": "band gap", "method": {"name": "HSE06, without phonons or spin–orbit coupling, but for the values that name the coupling", "program": "dft", "known_error": "In our tests on 150 semiconductors to which it gave 1 to 4 eV, HSE06 missed the measured gap by 0.3 eV on average, and was up to about 1 eV too narrow in ionic ones."}, "notes": ["The change that spin–orbit coupling makes to the gap is from HSE06 made self-consistent with it.", "In our tests on 16 gaps under 4 eV, HSE06 with the coupling was 0.2 eV narrower than measured on average, and it can be 1 eV narrower in an ionic crystal."], "caution": "The crystal's structure or ground state is in some doubt; see the notes after the results.", "values": {"band_gap_eV": 2.63, "gap_type": "direct", "valence_top_at": "Γ", "conduction_bottom_at": "Γ", "least_direct_gap_eV": 2.63, "band_gap_with_spin_orbit_eV": 2.34, "least_direct_gap_with_spin_orbit_eV": 2.34}, "structure": {"cell": {"a": 4.368, "c": 21.47}, "sites": [["Mg", "3a", 0, 0, 0], ["Mg", "3a", 0, 0, 0.4874], ["Te", "3a", 0, 0, 0.617], ["Se", "3a", 0, 0, 0.1196]], "relaxed_in": "r²SCAN+rVV10", "starting_structure": "a calculated one from the Materials Project"}, "ground_state": {"method": "r²SCAN+rVV10", "program": "dft", "energy_above_hull_meV_per_atom": 38, "band_gap_eV": 2.35, "band_gap_with_spin_orbit_eV": 2.09, "magnetic_order": "none"}, "notes_on_the_results": {"notes": ["The remaining notes are on the crystal's structure and ground state.", "Another structure of this formula, one from Alexandria in space group I-42d, lies 16 meV per atom below the crystal."]}, "run_times": {"this_property": ["HSE06 single point with band energies (4 atoms, 108 k-points, bands at 1 k-point): 15 s on 16 vCPUs (Intel Xeon).", "HSE06 single point (4 atoms, 32 k-points): 4 s on 16 vCPUs (AMD EPYC).", "HSE06+SOC single point (4 atoms, 32 k-points): 14 s on 16 vCPUs (AMD EPYC).", "Together these used 8.8 vCPU-minutes."]}}